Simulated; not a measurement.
{"material": "amorphous SiO₂/largely crystalline HfO₂ with an oxide layer of 50% Al and 50% Be, at 3.6×10¹⁴ cations/cm²", "family": "thinner and thicker dipole layers between amorphous silica and largely crystalline hafnia", "design": {"dopant": "Be", "codopant": "Al", "share": 50, "cations": 4}, "added_cations_1e14_per_cm2": {"Al": 1.81, "Be": 1.81}, "method": "Learned potentials made this structure. NEP89 quenched the two films, and PET-MAD relaxed them, and then, with every mass set to 25 u, melted the middle of the stack at 5000 K, held it at 3200 K for 4.5 ps, cooled it to 1400 K in 9 ps and then to 100 K, and relaxed it. r²SCAN at 500 eV (PAW, Γ point, dipole correction) then relaxed it for up to 12 steps, towards 0.12 eV/Å. Atoms tagged 0 stayed where the potentials put them, and those tagged 2 moved as one body. The undoped stacks' and crystalline oxides' values were calculated beforehand in the DFT code, with the same PAW files. A threshold shift is the vacuum step of a blank, which is the same stack with a layer of HfO₂, less this stack's. The blank's layer has as many cations as this one. What HSE06 adds to the blank is taken from a blank with eight. No cell was tested for whether bonds still join the silica to the hafnia.", "check_against_measurements": "At this dose the method failed its check. With La, Al and Y, mean shifts from the blank were 0.165 V off, where predicting no shift gives 0.166, though the three came out in the measured order. From the stack with no layer, which wasn't the check's zero, they were 0.05 V off. The measured values were interpolated or scaled from other doses, and the other elements and quantities are unchecked at this one. Measured with Al alone, in other stacks: +40 mV for each 10¹⁴/cm² (Suarez-Segovia et al., IEEE Electron Device Letters), and +0.12 V for 0.56 nm of its oxide (Zheng et al., IEEE Transactions on Electron Devices, 2022). No measured shift was compared for Be.", "limits": "There is no silicon channel, gate metal or fixed charge, and the layer was put at the interface by hand. The potentials have no explicit long-range electrostatics. PET-MAD's energies favour large dipoles more than r²SCAN's do, so it probably exaggerates differences between layers. The slab's free faces can set its gap. The melt's height is fixed by an assumed volume for each oxide, which the added thickness mostly repeats.", "note": "This is one small glass. Its step scatters from glass to glass by 0.6 to 1.2 V, depending on the layer, so only the mean of many is a prediction. A state's shares are as the DFT code divides it among the atoms, and another division would give other shares.", "zero_of_the_shifts": "The blank only adds HfO₂ to HfO₂, which should shift nothing, yet its vacuum step lies 0.21 ± 0.05 V from that of the stack with no layer, for an unknown cause. So the zero of these shifts is unsure by about that much, and those from the blank were mostly more negative than the measured ones.", "threshold_shift_of_all_cells_V": {"mean": 0.135, "standard_error": 0.071, "cells": 126, "mean_from_the_stack_with_no_layer": 0.341}, "r2SCAN": {"vacuum_step_hafnia_less_silica_eV": -1.528, "slab_gap_eV": 4.265, "highest_filled_state_shares": {"O": 0.95, "Si": 0.03, "Hf": 0.01, "Be": 0.02, "Al": 0.0}, "lowest_empty_state_shares": {"O": 0.39, "Si": 0.0, "Hf": 0.61, "Be": 0.0, "Al": 0.0}, "threshold_shift_V": -0.178, "largest_force_left_eV_per_angstrom": 0.111, "dopants": {"Al": {"effective_coordination_number": 4.47, "oxygen_bond_angstrom": 1.833, "share_of_its_oxygens_on_Si": 0.38, "share_of_its_oxygens_on_Hf": 0.75}, "Be": {"effective_coordination_number": 2.47, "oxygen_bond_angstrom": 1.508, "share_of_its_oxygens_on_Si": 0.8, "share_of_its_oxygens_on_Hf": 0.4}}, "Si_O_Si_bridges": 42, "oxygens_on_one_Si": 12, "O_O_bonds": 0}, "structure_from_the_learned_potentials": {"cell_angstrom": [10.5, 10.5, 27.0], "elements": "O O O O O Si Si O Si Si Si Si O O O O O O Si O O O Si O Si Si O Si Si O O O O O O Si O O O O Si O O O O Si Si Si O O O Si Si Si O O O O O O O Si O O O Si O O Si Si O O Hf Hf O Hf Hf O Hf O O O O O Hf O O O O Hf O O Hf Hf Hf Hf Hf O Hf O O Hf Hf O O O O O O O O Hf O O Hf O Hf O O O O O Hf O O Hf O O O O O Hf O O O O Hf O Hf O O O Hf O Be Al O O Be O Al O O", "tags": "111000101010110100111100010011000101110011101011010100111101110001110000212121122211121111122121111122212111222222222221211111122122211121121222111111111", "positions_angstrom": [[9.591, 9.375, 10.156], [1.914, 7.929, 10.061], [9.665, 0.77, 14.489], [3.056, 2.138, 5.148], [9.836, 2.84, 7.441], [6.588, 8.017, 8.398], [9.491, 8.452, 11.492], [6.633, 6.939, 7.194], [2.66, 9.4, 9.954], [5.746, 5.693, 6.706], [5.814, 2.772, 11.351], [9.728, 3.36, 5.887], [0.209, 8.27, 8.098], [2.394, 4.782, 10.648], [7.892, 8.933, 8.243], [1.52, 10.419, 10.425], [4.562, 0.267, 6.316], [6.863, 2.815, 7.381], [6.984, 6.943, 11.296], [2.334, 2.259, 11.192], [7.006, 3.274, 12.314], [6.424, 7.305, 9.815], [1.737, 2.535, 5.982], [1.404, 1.349, 7.058], [3.181, 6.99, 6.561], [1.457, 7.268, 8.667], [0.522, 5.616, 8.39], [4.098, 9.515, 7.182], [9.616, 0.315, 12.937], [3.208, 8.653, 13.372], [2.936, 9.624, 8.334], [5.341, 8.984, 8.072], [10.031, 4.957, 6.012], [0.026, 1.358, 12.105], [1.696, 6.51, 6.16], [1.055, 1.387, 10.857], [3.845, 9.593, 11.03], [3.429, 8.974, 15.95], [3.284, 7.019, 8.196], [5.412, 4.876, 8.067], [4.044, 9.843, 12.639], [0.382, 1.977, 9.52], [4.459, 3.454, 11.964], [1.871, 3.975, 6.751], [5.795, 1.162, 11.607], [6.883, 3.196, 5.786], [9.5, 5.6, 11.829], [2.849, 3.702, 11.74], [3.531, 8.483, 6.06], [9.547, 5.606, 13.464], [0.426, 2.668, 5.026], [3.422, 7.809, 14.724], [5.512, 3.273, 8.181], [0.095, 1.511, 8.014], [10.212, 7.02, 11.341], [5.83, 6.733, 12.347], [10.311, 4.447, 11.087], [4.943, 6.693, 17.366], [6.562, 4.777, 5.657], [5.626, 9.594, 13.038], [8.084, 0.325, 12.45], [9.44, 9.328, 8.554], [9.449, 0.382, 7.916], [4.343, 6.039, 5.981], [8.344, 2.953, 5.179], [6.536, 0.425, 12.858], [5.729, 2.937, 9.74], [2.267, 6.721, 15.003], [0.892, 5.282, 6.852], [4.426, 1.811, 5.939], [4.299, 2.592, 7.362], [5.72, 2.302, 5.091], [7.342, 1.784, 21.544], [0.435, 2.983, 17.942], [2.089, 0.641, 21.963], [0.407, 8.167, 17.755], [3.841, 1.791, 21.543], [3.642, 0.793, 13.28], [2.014, 0.335, 16.466], [2.086, 5.894, 21.971], [0.338, 3.044, 19.964], [9.089, 8.334, 21.912], [5.478, 4.243, 18.204], [2.452, 3.797, 13.322], [3.863, 2.879, 17.794], [5.593, 0.64, 21.966], [5.528, 3.587, 14.802], [4.798, 6.922, 14.747], [1.999, 4.277, 18.272], [7.24, 3.094, 17.909], [2.155, 1.711, 17.954], [0.336, 5.57, 20.156], [3.836, 7.044, 21.541], [3.601, 2.504, 14.334], [9.089, 9.702, 20.434], [5.577, 5.324, 16.08], [9.019, 10.341, 16.407], [10.381, 1.461, 16.767], [8.942, 5.32, 15.307], [10.257, 6.5, 16.576], [9.086, 5.892, 21.974], [0.338, 1.787, 21.544], [5.59, 9.705, 20.438], [5.569, 1.799, 17.982], [5.588, 5.896, 21.97], [2.06, 9.51, 18.24], [1.674, 1.807, 15.016], [9.142, 3.8, 18.369], [7.341, 0.319, 20.146], [5.588, 3.083, 21.918], [9.09, 3.079, 21.926], [2.088, 9.708, 20.434], [2.085, 8.335, 21.907], [0.338, 8.296, 19.954], [7.339, 7.041, 21.543], [0.338, 0.322, 20.148], [9.088, 4.451, 20.451], [7.348, 3.042, 19.965], [5.585, 8.337, 21.913], [0.336, 3.981, 16.028], [3.839, 8.296, 19.955], [7.989, 5.668, 11.226], [1.771, 5.494, 16.442], [2.105, 6.957, 17.784], [3.508, 4.195, 16.186], [5.907, 0.325, 16.578], [0.468, 9.422, 16.165], [7.343, 8.291, 19.956], [3.838, 5.569, 20.158], [7.719, 1.372, 16.921], [3.842, 0.322, 20.15], [5.589, 4.457, 20.448], [2.09, 3.082, 21.918], [7.111, 6.116, 14.777], [7.432, 4.619, 16.626], [7.925, 8.196, 11.776], [0.337, 7.043, 21.54], [5.304, 9.626, 18.085], [3.868, 8.184, 17.871], [9.087, 0.636, 21.964], [9.307, 9.433, 18.197], [7.341, 5.568, 20.157], [2.086, 4.455, 20.447], [3.84, 3.044, 19.961], [6.047, 6.774, 13.811], [10.383, 2.367, 15.105], [10.147, 9.306, 12.71], [8.743, 3.278, 14.702], [0.961, 4.754, 10.221], [6.476, 1.258, 14.278], [7.056, 2.97, 14.04], [7.306, 9.555, 15.913], [3.963, 1.282, 16.118]]}, "structure_after_r2SCAN": {"cell_angstrom": [10.5, 10.5, 27.0], "elements": "O O O O O Si Si O Si Si Si Si O O O O O O Si O O O Si O Si Si O Si Si O O O O O O Si O O O O Si O O O O Si Si Si O O O Si Si Si O O O O O O O Si O O O Si O O Si Si O O Hf Hf O Hf Hf O Hf O O O O O Hf O O O O Hf O O Hf Hf Hf Hf Hf O Hf O O Hf Hf O O O O O O O O Hf O O Hf O Hf O O O O O Hf O O Hf O O O O O Hf O O O O Hf O Hf O O O Hf O Be Al O O Be O Al O O", "tags": "111000101010110100111100010011000101110011101011010100111101110001110000212121122211121111122121111122212111222222222221211111122122211121121222111111111", "positions_angstrom": [[9.545, 9.276, 10.15], [1.87, 7.9, 10.049], [9.421, 0.696, 14.362], [3.056, 2.138, 5.148], [9.836, 2.84, 7.441], [6.588, 8.017, 8.398], [9.428, 8.33, 11.464], [6.633, 6.939, 7.194], [2.598, 9.375, 9.92], [5.746, 5.693, 6.706], [5.696, 2.703, 11.327], [9.728, 3.36, 5.887], [0.209, 8.266, 8.066], [2.311, 4.679, 10.53], [7.892, 8.933, 8.243], [1.436, 10.374, 10.38], [4.562, 0.267, 6.316], [6.863, 2.815, 7.381], [6.914, 6.837, 11.245], [2.238, 2.177, 11.258], [6.877, 3.201, 12.29], [6.401, 7.287, 9.785], [1.737, 2.535, 5.982], [1.404, 1.349, 7.058], [3.181, 6.99, 6.561], [1.442, 7.256, 8.646], [0.522, 5.616, 8.39], [4.098, 9.515, 7.182], [9.455, 0.211, 12.823], [3.04, 8.549, 13.212], [2.936, 9.624, 8.334], [5.341, 8.984, 8.072], [10.031, 4.957, 6.012], [-0.134, 1.269, 12.017], [1.696, 6.51, 6.16], [0.971, 1.333, 10.841], [3.796, 9.571, 10.961], [3.201, 8.865, 15.784], [3.284, 7.019, 8.196], [5.412, 4.876, 8.067], [3.924, 9.755, 12.575], [0.386, 1.999, 9.503], [4.335, 3.363, 11.956], [1.871, 3.975, 6.751], [5.666, 1.09, 11.529], [6.883, 3.196, 5.786], [9.406, 5.48, 11.737], [2.736, 3.665, 11.69], [3.531, 8.483, 6.06], [9.391, 5.462, 13.369], [0.426, 2.668, 5.026], [3.191, 7.696, 14.565], [5.512, 3.273, 8.181], [0.095, 1.511, 8.014], [10.15, 6.903, 11.29], [5.696, 6.601, 12.21], [10.23, 4.346, 10.986], [4.614, 6.576, 17.197], [6.562, 4.777, 5.657], [5.503, 9.482, 12.956], [7.94, 0.183, 12.291], [9.436, 9.314, 8.542], [9.449, 0.382, 7.916], [4.343, 6.039, 5.981], [8.344, 2.953, 5.179], [6.406, 0.313, 12.751], [5.658, 2.92, 9.732], [2.009, 6.646, 14.85], [0.892, 5.282, 6.852], [4.426, 1.811, 5.939], [4.299, 2.592, 7.362], [5.72, 2.302, 5.091], [7.051, 1.668, 21.374], [0.175, 2.893, 17.781], [1.798, 0.525, 21.793], [0.135, 8.071, 17.587], [3.55, 1.675, 21.373], [3.518, 0.681, 13.24], [1.733, 0.248, 16.308], [1.795, 5.778, 21.801], [0.047, 2.928, 19.794], [8.798, 8.218, 21.742], [5.204, 4.136, 18.032], [2.308, 3.816, 13.254], [3.6, 2.762, 17.642], [5.302, 0.524, 21.796], [5.337, 3.424, 14.765], [4.549, 6.781, 14.573], [1.737, 4.182, 18.114], [6.975, 2.997, 17.747], [1.88, 1.618, 17.793], [0.045, 5.454, 19.986], [3.545, 6.928, 21.371], [3.389, 2.439, 14.236], [8.798, 9.586, 20.264], [5.334, 5.228, 15.941], [8.745, 10.245, 16.25], [10.133, 1.36, 16.619], [8.707, 5.236, 15.198], [10.006, 6.402, 16.438], [8.795, 5.776, 21.804], [0.047, 1.671, 21.374], [5.299, 9.589, 20.268], [5.306, 1.692, 17.862], [5.297, 5.78, 21.8], [1.785, 9.416, 18.07], [1.43, 1.718, 14.851], [8.869, 3.686, 18.203], [7.05, 0.203, 19.976], [5.297, 2.967, 21.748], [8.799, 2.963, 21.756], [1.797, 9.592, 20.264], [1.794, 8.219, 21.737], [0.047, 8.18, 19.784], [7.048, 6.925, 21.373], [0.047, 0.206, 19.978], [8.797, 4.335, 20.281], [7.057, 2.926, 19.795], [5.294, 8.221, 21.743], [0.114, 3.887, 15.884], [3.548, 8.18, 19.785], [7.906, 5.558, 11.107], [1.54, 5.397, 16.282], [1.831, 6.865, 17.624], [3.245, 4.07, 16.016], [5.64, 0.217, 16.463], [0.204, 9.321, 16.001], [7.052, 8.175, 19.786], [3.547, 5.453, 19.988], [7.459, 1.256, 16.802], [3.551, 0.206, 19.98], [5.298, 4.341, 20.278], [1.8, 2.966, 21.748], [6.882, 6.014, 14.637], [7.187, 4.568, 16.52], [7.875, 8.041, 11.802], [0.046, 6.927, 21.37], [5.03, 9.512, 17.948], [3.578, 8.083, 17.71], [8.796, 0.52, 21.794], [9.034, 9.334, 18.031], [7.05, 5.452, 19.987], [1.795, 4.339, 20.277], [3.55, 2.928, 19.791], [5.823, 6.648, 13.677], [10.15, 2.279, 14.969], [10.045, 9.213, 12.684], [8.52, 3.179, 14.651], [0.872, 4.669, 10.109], [6.356, 1.133, 14.17], [6.868, 2.849, 13.996], [7.036, 9.44, 15.788], [3.71, 1.183, 15.999]]}, "run_times": ["melt and quench of 2 cells with the learned potential PET-MAD, 64 runs (153 atoms): 2,022 to 5,559 s each on 4 vCPUs (AMD EPYC, Intel Xeon).", "r²SCAN relaxation, 128 runs (153 atoms): 87 to 717 s each on 16 vCPUs (AMD EPYC, Intel Xeon).", "HSE06 single point, 4 runs (153 atoms): 352 to 826 s each on 16 vCPUs (AMD EPYC, Intel Xeon)."]}